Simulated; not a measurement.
{"formula": "Ba2LuO4", "space_group": "I4/mmm", "property": "surface energy and work function", "of": {"face": "(1 0 1)", "terminations": ["O, with Ba at 0.59 Å beneath it as cut", "Ba, with O at 0.79 Å beneath it as cut"]}, "method": {"name": "r²SCAN on a slab", "program": "dft", "known_error": "In our r²SCAN tests on four faces of Fe and Ni, work functions were 0.25 to 1.0 eV too low, and Fe's mean surface energy matched measurement; other magnets' are untested."}, "notes": ["Those differ slightly, which adds to the error of any difference between the runs, and can by itself fail a check.", "The slab was started in the crystal's magnetic order, and no other was tried at the face.", "The surface stress is rough: in our test on one face of a metal, it went from 0.8 to 1.9 N/m with the mesh and the thickness.", "The cut breaks 26.6 Ba–O (2.88 to 3.04 Å) and 3.3 Lu–O (2.14 Å) bonds per nm², for the two new faces together.", "The slab's two sides differ, so its energy and stress are their means, and any pair of numbers is in the order of the terminations.", "The slab is bare and stoichiometric. A learned potential (PET-OMat) chose its cut and starting positions, from which r²SCAN relaxed it, with its middle held. A reconstruction may have been missed, and no other thickness was tried.", "The remaining notes are on the crystal's structure and ground state.", "r²SCAN can give a metal moments that are too large, or that the real one lacks, and can choose the wrong order."], "caution": "The crystal's structure or ground state is in some doubt; see the notes after the results.", "values": {"mean_surface_energy_J_per_m2": 0.85, "work_function_eV": [4.62, 2.54], "mean_tensile_surface_stress_averaged_over_directions_N_per_m": -0.4, "outer_atoms_move_out_from_slab_middle_A": [{"O": -0.21}, {"Ba": -0.33}]}, "structure": {"cell": {"a": 4.283, "c": 13.367}, "sites": [["Ba", "4e", 0, 0, 0.356], ["Lu", "2a", 0, 0, 0], ["O", "4c", 0, 0.5, 0], ["O", "4e", 0, 0, 0.1633]], "relaxed_in": "r²SCAN", "starting_structure": "a calculated one from the Alexandria database", "slab": {"atoms": 21, "thickness_A": 12.2, "surface_cell": {"a": 4.28, "b": 7.34, "gamma": 107.0}}}, "ground_state": {"method": "r²SCAN", "program": "dft", "energy_above_hull_meV_per_atom": 48, "magnetic_order": "ferromagnetic"}, "notes_on_the_results": {"notes": ["Another cut of this face gives 0.81 J/m².", "The remaining notes are on the crystal's structure and ground state.", "The crystal's carriers and moments are those of holes in its anions' p bands. A functional without exact exchange spreads such holes too far, and so can a hybrid on the same symmetric structure. A real crystal would probably trap them, on single anions or in bonds between two, and not be a magnetic metal."]}, "run_times": {"this_property": ["The learned potential PET-OMat, first guess at the structure, which DFT may not use (7 atoms): 10 s on 4 vCPUs (AMD EPYC).", "The learned potential PET-OMat, screening and relaxations of candidate slabs, 3 runs (at most 96 atoms): from 29 s (1 face) to 4.7 min (13 faces) on 16 vCPUs, summing to 6.1 min.", "r²SCAN relaxation in a fixed cell, 3 runs (spin-polarised, cell with vacuum): from 92 s (42 atoms, 27 k-points, 6 steps) to 2.3 min (28 atoms, 45 k-points, 6 steps) on 16 vCPUs (AMD EPYC), summing to 5.5 min.", "r²SCAN single point, 5 runs (spin-polarised): from 57 s (14 atoms, 832 k-points) to 2.9 min (28 atoms, 91 k-points, cell with vacuum) on 16 vCPUs (AMD EPYC), summing to 9.8 min.", "r²SCAN single point, 2 runs (14 atoms, spin-polarised): 1.8 min (882 k-points) and 1.9 min (910 k-points) on 16 vCPUs.", "r²SCAN relaxation in a fixed cell (56 atoms, 20 k-points, spin-polarised, cell with vacuum, 11 steps): 5.4 min on 16 vCPUs (Intel Xeon Platinum 8488C).", "r²SCAN single point (56 atoms, 42 k-points, spin-polarised, cell with vacuum): 20 min on 16 vCPUs (AMD EPYC).", "Together these used 13 vCPU-hours.", "These runs were for 4 cuts of its faces together."]}}